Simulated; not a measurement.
{"formula": "CoZrF6", "space_group": "R-3", "property": "lattice thermal conductivity", "of": {"temperature_K": 300}, "method": {"name": "the phonons' Boltzmann equation with three-phonon, four-phonon and isotope scattering but none by spins, and wave-like tunnelling between branches, on forces from r²SCAN+U", "program": "The DFT code, phono3py 4.13 and FourPhonon 1.3, with our own scripts for the force constants", "known_error": "In our test of r²SCAN near 300 K on 7 crystals with such strongly damped phonons, it was typically a factor of 1.4 from the measured value, and mostly too low. None of those was a metal or a magnet, or held hydrogen."}, "notes": ["Those differ slightly, which adds to the error of any difference between the runs, and can by itself fail a check.", "The conductivity is a mean over directions, for the perfect lattice as it is at 0 K, whether or not that survives to this temperature.", "The force constants were fitted to the forces in 84 randomly displaced supercells, with Born charges found by perturbation theory with PBEsol+U, on the crystal as relaxed in that, with a U of 3.32 eV on Co.", "The strongest bonds set the cubic forces' share, which says little of a loosely held atom.", "The carriers' medians are weighted by the heat that each mode carries, and that of the free path needn't be the product of the other two. These medians follow whichever modes still carry the heat, so more scattering can raise them.", "Branches are counted from the lowest at each wavevector.", "The phonons' mesh has 1,089 wavevectors, and a listed mode's share of the heat is that of all its equivalent wavevectors together. The modes nearest Γ also stand for the longer waves that the mesh misses, so their shares, and those of the lowest frequencies, depend on the mesh. The four-phonon rates are sampled at random, so the lifetime and share of a mode that is scattered mostly that way can be far off.", "Tunnelling between branches is in the conductivity, and is left out of the shares of the heat and of the medians.", "The grains' walls are taken to scatter every phonon. The values by axis within one grain have the bulk crystal's tunnelling.", "The heat capacity and the diffusivity too are the vibrations' alone.", "Wavevectors q are in the reciprocal axes of the conventional cell.", "The remaining notes are on the crystal's structure and ground state.", "In our tests on five chlorides and bromides, the gap in r²SCAN with a U was up to 1.5 eV too narrow. We have tested no fluoride, whose gap may be several eV too narrow.", "r²SCAN+U can choose the wrong magnetic order, or give one to a crystal that really has none."], "caution": "Some of these results are doubtful; see the notes after them.", "values": {"conductivity_W_per_m_K": 2.7, "conductivity_by_axis_W_per_m_K": {"a": 2.4, "b": 2.4, "c": 3.2}, "isotopically_pure_conductivity_W_per_m_K": 2.7, "conductivity_in_100_nm_grains_W_per_m_K": 2.5, "conductivity_by_axis_within_one_100_nm_grain_W_per_m_K": {"a": 2.3, "b": 2.3, "c": 2.8}, "frequency_below_which_heat_is_carried_in_100_nm_grains_cm-1": {"50%": 69, "90%": 216}, "percent_of_heat_by_the_lowest_three_branches_in_100_nm_grains": 70, "lattice_thermal_diffusivity_mm2_per_s": 1.2, "isochoric_heat_capacity_MJ_per_m3_K": 2.33, "heat_carriers": {"median_free_path_nm": 6.2, "median_speed_km_per_s": 2.4, "median_lifetime_ps": 2.5, "percent_of_heat_capacity_that_carries_half_the_heat": 4.1}, "frequency_below_which_heat_is_carried_cm-1": {"50%": 65, "90%": 208}, "percent_of_heat_by_frequency_cm-1": {"0 to 50": 33, "50 to 100": 40, "100 to 150": 10, "150 to 200": 6, "200 to 250": 5, "250 to 300": 3, "over 300": 3}, "percent_of_heat_by_branch": {"1": 30, "2": 27, "3": 16, "4": 3, "5": 2, "6": 2, "7 to 24": 20}, "modes_that_carry_the_most_heat": [{"branch": 2, "at": "q = (1/11, 0, 0)", "equivalent_wavevectors": 6, "frequency_cm-1": 17, "speed_km_per_s": 3.1, "lifetime_ps": 23, "percent_of_heat": 3.0}, {"branch": 2, "at": "q = (0, 1/11, 1/3)", "equivalent_wavevectors": 6, "frequency_cm-1": 24, "speed_km_per_s": 2.9, "lifetime_ps": 20, "percent_of_heat": 2.4}, {"branch": 3, "at": "q = (1/11, 0, 0)", "equivalent_wavevectors": 6, "frequency_cm-1": 23, "speed_km_per_s": 4.0, "lifetime_ps": 7.7, "percent_of_heat": 1.6}, {"branch": 1, "at": "q = (1/11, 0, 0)", "equivalent_wavevectors": 6, "frequency_cm-1": 13, "speed_km_per_s": 2.7, "lifetime_ps": 15, "percent_of_heat": 1.5}, {"branch": 1, "at": "q = (0, 1/11, 1/3)", "equivalent_wavevectors": 6, "frequency_cm-1": 20, "speed_km_per_s": 2.3, "lifetime_ps": 18, "percent_of_heat": 1.4}, {"branch": 3, "at": "q = (0, 0, 1/3)", "equivalent_wavevectors": 2, "frequency_cm-1": 30, "speed_km_per_s": 3.7, "lifetime_ps": 13, "percent_of_heat": 1.1}, {"branch": 2, "at": "q = (2/11, −1/11, 1/3)", "equivalent_wavevectors": 6, "frequency_cm-1": 33, "speed_km_per_s": 3.5, "lifetime_ps": 7.9, "percent_of_heat": 1.1}, {"branch": 1, "at": "q = (1/11, 0, 1/3)", "equivalent_wavevectors": 6, "frequency_cm-1": 19, "speed_km_per_s": 1.9, "lifetime_ps": 18, "percent_of_heat": 1.0}], "heat_capacity_weighted_anharmonic_linewidth_percent_of_frequency": 4.5, "cubic_forces_at_classical_thermal_displacements_percent_of_harmonic": 21, "four_phonon_percent_of_heat_carrying_phonons_scattering": 23, "tunnelling_percent_of_conductivity": 16}, "structure": {"cell": {"a": 5.481, "c": 13.91}, "sites": [["Co", "3a", 0, 0, 0], ["Zr", "3b", 0, 0, 0.5], ["F", "18f", -0.0029, 0.4075, 0.7498]], "relaxed_in": "r²SCAN+U (U = 2.3 eV on Co)", "starting_structure": "a measured one from the Crystallography Open Database"}, "ground_state": {"method": "r²SCAN+U", "program": "dft", "energy_above_hull_meV_per_atom": 21, "magnetic_order": "antiferromagnetic"}, "notes_on_the_results": {"notes": ["The forces are those of the antiferromagnetic state that was calculated, at 0 K. Its spins or orbitals then have less symmetry than the crystal, so the fit averages the force constants over their domains, and misses the harmonic forces by 0.3%. Heat that the spins carry is left out, and so is their scattering of phonons. That scattering would lower the lattice's part, above all where the spins are disordered. In our test at 300 K, MnF₂, MnO and MnTe, and NiO and Fe₂O₃ with a U, came out at 0.7 to 1.4 times their measured conductivities, but Cr₂O₃ at 3.4 times.", "The conductivity would be 28% higher without four-phonon scattering, and 2% lower in the relaxation-time approximation.", "Our own correction for the longest sound waves, which phono3py's mesh samples poorly, gives 6% of the conductivity.", "Tunnelling isn't calculated again for the mean values without four-phonon scattering, with one isotope of each element and in grains, but is held at 0.42 W/(m K).", "By the fitted force constants, the lowest optical mode at Γ is 81 cm⁻¹, with 100% of its kinetic energy on F; and the lowest mode of the waves that double the cell, at q = (0, 1/2, 1), is 50 cm⁻¹, with 37% of its kinetic energy on F, 37% on Zr and 26% on Co.", "At 300 K its phonons are strongly damped. Heat then also shifts their frequencies, which is left out, and can change the value by a third or more.", "A separate calculation of its harmonic spectrum, by frozen waves, found no imaginary mode at its own wavevectors."]}, "run_times": {"this_property": ["Drawing of randomly displaced supercells: 2 s on 4 vCPUs (Intel Xeon).", "r²SCAN+U single point, 87 runs (spin-polarised): from 22 s (48 atoms, 6 k-points) to 7.8 min (80 atoms, 6 k-points) on 16 vCPUs (AMD EPYC), summing to 1.9 h.", "r²SCAN+U single point (48 atoms, 9 k-points, spin-polarised): 6.3 min on 16 vCPUs (AMD EPYC).", "PBEsol+U single point, 4 runs (16 atoms, spin-polarised): from 8 s (24 k-points, light settings) to 36 s (48 k-points) on 4 vCPUs (AMD EPYC), summing to 72 s.", "PBEsol+U search for the lowest filling of the orbitals, 2 runs (16 atoms, 12 k-points, spin-polarised, light settings): 4 s to 1.8 min each on 4 vCPUs (AMD EPYC).", "PBEsol+U relaxation, 3 runs (16 atoms, spin-polarised): from 8 s (32 k-points, 2 steps) to 34 s (48 k-points, 14 steps) on 16 vCPUs (AMD EPYC), summing to 68 s.", "PBEsol+U single point with band energies, 2 runs (16 atoms, 168 k-points, spin-polarised): 22 s (bands at 73 k-points) and 26 s (bands at 145 k-points) on 16 vCPUs (AMD EPYC).", "PBEsol+U DFPT permittivity and Born charges with their ground state (16 atoms, 32 k-points, spin-polarised): 98 s on 16 vCPUs (AMD EPYC).", "phono3py and FourPhonon, phonon Boltzmann transport with three-phonon scattering and randomly sampled four-phonon processes, after a fit of force constants to given forces (8 atoms, 1,089 three-phonon q-points): 2.9 min on 16 vCPUs (Intel Xeon).", "Together these used 34 vCPU-hours."]}}